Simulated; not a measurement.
{"formula": "CaYCu2", "space_group": "Amm2", "property": "Bader charges", "method": {"name": "r²SCAN, with Bader's analysis of the density", "program": "our DFT code", "known_error": "In our tests on over 100 crystals, our DFT code's and VASP's mean charges of an element differed by 0.01 e in the median, and by about 0.3 e at most, in perchlorates, where our DFT code's match a calculation with all the electrons."}, "notes": ["A Bader charge is not an oxidation state: in a salt it's usually smaller, and in an alloy it also counts how the atoms share the space.", "Our own script averages the atoms' charges, and gives any maximum of the density on a bond between two like atoms of a non-metal or metalloid to those atoms.", "Electrons between the atoms, as in an electride, count as an atom's unless the density has a maximum there."], "values": {"mean_charges_e": {"Ca": 1.3, "Y": 1.46, "Cu": -1.38}, "mean_basin_volumes_Å3": {"Ca": 14.9, "Y": 19.7, "Cu": 27.5}}, "structure": {"cell": {"a": 4.306, "b": 3.913, "c": 10.632}, "sites": [["Ca", "2a", 0, 0, 0], ["Y", "2b", 0.5, 0, 0.2803], ["Cu", "2a", 0, 0, 0.7109], ["Cu", "2b", 0.5, 0, 0.5807]], "relaxed_in": "r²SCAN", "starting_structure": "a calculated one from the Alexandria database"}, "ground_state": {"method": "r²SCAN", "program": "our DFT code", "energy_above_hull_meV_per_atom": 46, "magnetic_order": "none"}, "run_times": {"this_property": ["Our DFT code, r²SCAN single point with Bader charges (4 atoms, 2,352 k-points): 50 s on 4 vCPUs (AMD EPYC)."]}}